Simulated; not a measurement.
{"formula": "YAu2In", "space_group": "P6_3/mmc", "property": "Bader charges", "method": {"name": "r²SCAN, with Bader's analysis of the density", "program": "our DFT code", "known_error": "In our tests on over 100 crystals, our DFT code's and VASP's mean charges of an element differed by 0.01 e in the median, and by about 0.3 e at most, in perchlorates, where our DFT code's match a calculation with all the electrons."}, "notes": ["A Bader charge is not an oxidation state: in a salt it's usually smaller, and in an alloy it also counts how the atoms share the space.", "Our own script averages the atoms' charges, and gives any maximum of the density on a bond between two like atoms of a non-metal or metalloid to those atoms.", "Electrons between the atoms, as in an electride, count as an atom's unless the density has a maximum there.", "The values leave out spin–orbit coupling."], "values": {"mean_charges_e": {"Y": 1.82, "Au": -1.11, "In": 0.39}, "mean_basin_volumes_Å3": {"Y": 15.5, "Au": 25.1, "In": 21.1}}, "structure": {"cell": {"a": 4.718, "c": 9.012}, "sites": [["Y", "2c", "1/3", "2/3", 0.25], ["Au", "4f", "1/3", "2/3", 0.5921], ["In", "2a", 0, 0, 0]], "relaxed_in": "r²SCAN", "starting_structure": "a calculated one from the Open Quantum Materials Database"}, "ground_state": {"method": "r²SCAN", "program": "our DFT code", "energy_above_hull_meV_per_atom": 0, "magnetic_order": "none"}, "run_times": {"this_property": ["Our DFT code, r²SCAN single point with Bader charges (8 atoms, 726 k-points): 20 s on 4 vCPUs (Intel Xeon)."]}}